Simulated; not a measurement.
{"formula": "Ca2P6O17", "space_group": "P2_1", "property": "Bader charges", "method": {"name": "r²SCAN, with Bader's analysis of the density", "program": "our DFT code", "known_error": "In our tests on over 100 crystals, our DFT code's and VASP's mean charges of an element differed by 0.01 e in the median, and by about 0.3 e at most, in perchlorates, where our DFT code's match a calculation with all the electrons."}, "notes": ["Sites are numbered by element in the order of the structure's list, and are given only where an element's atoms differ by 0.05 e or more.", "A Bader charge is not an oxidation state: in a salt it's usually smaller, and in an alloy it also counts how the atoms share the space.", "Our own script averages the atoms' charges, and gives any maximum of the density on a bond between two like atoms of a non-metal or metalloid to those atoms.", "The remaining notes are on the crystal's structure and ground state.", "The gap in r²SCAN is typically 20 to 30% too narrow, by our tests."], "structure": {"cell": {"a": 5.774, "b": 18.264, "c": 7.661, "beta": 111.13}, "sites": [["Ca", "2a", 0.0931, 0, 0.1097], ["Ca", "2a", 0.0951, 0.6457, 0.6044], ["P", "2a", 0.2741, 0.4062, 0.3307], ["P", "2a", 0.2811, 0.2407, 0.8286], ["P", "2a", 0.3115, 0.394, 0.7265], ["P", "2a", 0.3165, 0.2518, 0.2244], ["P", "2a", 0.4742, 0.0436, 0.5629], ["P", "2a", 0.4918, 0.603, 0.0466], ["O", "2a", 0.069, 0.4384, 0.1757], ["O", "2a", 0.0736, 0.2116, 0.6703], ["O", "2a", 0.1013, 0.4097, 0.7867], ["O", "2a", 0.1106, 0.2314, 0.2851], ["O", "2a", 0.1962, 0.3855, 0.5001], ["O", "2a", 0.2023, 0.2598, 0.9981], ["O", "2a", 0.2263, 0.0587, 0.4152], ["O", "2a", 0.2363, 0.585, 0.9145], ["O", "2a", 0.2907, 0.0897, 1.0075], ["O", "2a", 0.2962, 0.5708, 0.4575], ["O", "2a", 0.3942, 0.3365, 0.281], ["O", "2a", 0.4081, 0.3109, 0.7859], ["O", "2a", 0.4479, 0.7111, 0.7187], ["O", "2a", 0.465, 0.9405, 0.2174], ["O", "2a", 0.4556, 0.0651, 0.7575], ["O", "2a", 0.4854, 0.6889, 0.0998], ["O", "2a", 0.4878, 0.9554, 0.5898]], "relaxed_in": "r²SCAN", "starting_structure": "a calculated one from the Materials Project"}, "values": {"mean_charges_e": {"Ca": 1.7, "P": 3.88, "O": -1.57}, "charges_of_unlike_sites_e": {"O1": -1.54, "O2": -1.54, "O3": -1.55, "O4": -1.55, "O5": -1.6, "O6": -1.6, "O7": -1.56, "O8": -1.56, "O9": -1.55, "O10": -1.55, "O11": -1.6, "O12": -1.6, "O13": -1.55, "O14": -1.55, "O15": -1.63, "O16": -1.59, "O17": -1.6}, "mean_basin_volumes_Å3": {"Ca": 12.2, "P": 2.9, "O": 17.6}}, "ground_state": {"method": "r²SCAN", "program": "our DFT code", "energy_above_hull_meV_per_atom": 3, "magnetic_order": "none"}, "notes_on_the_results": {"notes": ["The basins leave out 9% of the cell, where the density is under 0.001 electrons per bohr³."]}, "run_times": {"this_property": ["Our DFT code, r²SCAN single point with Bader charges (50 atoms, 60 k-points): 58 s on 16 vCPUs (AMD EPYC)."]}}